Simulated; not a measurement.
{"formula": "Ba3Ta5O15", "space_group": "P4/mbm", "property": "surface energy and work function", "of": {"face": "(1 1 0)", "termination": "half a plane of O, with half a plane of Ba at 0.65 Å, O at 1.21 Å, half a plane of O at 1.29 Å and Ta2O2 at 1.84 Å beneath it as cut"}, "method": {"name": "r²SCAN on a slab", "program": "dft", "known_error": "In our r²SCAN tests, work functions were 0.2 eV too low on average and up to 0.7 (37 faces of 16 crystals), and five elements' mean surface energies within 21% of measurement; compounds' are untested."}, "notes": ["The surface stress is rough: in our test on one face of a metal, it went from 0.8 to 1.9 N/m with the mesh and the thickness.", "The cut isn't flat, but goes round some atoms.", "The slab is bare and stoichiometric. A learned potential (PET-OMat) chose its cut and starting positions, from which r²SCAN relaxed it, with its middle held. A reconstruction may have been missed, and no other thickness was tried.", "The values leave out spin–orbit coupling."], "caution": "The crystal's structure or ground state is in some doubt; see the notes after the results.", "structure": {"cell": {"a": 12.637, "c": 3.982}, "sites": [["Ba", "2a", 0, 0, 0], ["Ba", "4g", 0.1693, 0.6693, 0], ["Ta", "2c", 0, 0.5, 0.5], ["Ta", "8j", 0.0766, 0.2131, 0.5], ["O", "2d", 0, 0.5, 0], ["O", "4h", 0.2813, 0.7813, 0.5], ["O", "8i", 0.0779, 0.2084, 0], ["O", "8j", 0.0067, 0.6563, 0.5], ["O", "8j", 0.0683, 0.8595, 0.5]], "relaxed_in": "r²SCAN", "starting_structure": "a calculated one from the Materials Project", "slab": {"atoms": 92, "thickness_A": 17.9, "surface_cell": {"a": 3.98, "b": 17.87, "gamma": 90.0}}}, "values": {"surface_energy_J_per_m2": 1.18, "work_function_eV": 1.79, "tensile_surface_stress_averaged_over_directions_N_per_m": 2.0, "outer_atoms_move_out_from_slab_middle_A": {"O": -0.15}}, "ground_state": {"method": "r²SCAN", "program": "dft", "energy_above_hull_meV_per_atom": 0, "magnetic_order": "none"}, "notes_on_the_results": {"notes": ["The cut breaks 22.5 Ba–O (2.80 to 3.23 Å) and 5.6 Ta–O (2.00 to 2.05 Å) bonds per nm², besides 5.6 Ba–O (3.37 Å) contacts, for the two new faces together.", "Another cut of this face gives 1.29 J/m².", "The remaining notes are on the crystal's structure and ground state.", "The ground state's Fermi level lies about 0.5 eV above a gap of about 3.0 eV, with 2 electrons between them for every 46 atoms. A functional without exact exchange, or a high symmetry, can spread out a carrier that the real crystal traps."]}, "run_times": {"this_property": ["The learned potential PET-OMat, first guess at the structure, which DFT may not use (46 atoms): 12 s on 4 vCPUs (AMD EPYC).", "The learned potential PET-OMat, screening and relaxations of candidate slabs, 4 runs: from 2.3 min (at most 112 atoms, 1 face) to 8.2 min (at most 200 atoms, 5 faces) on 16 vCPUs (AMD EPYC), summing to 17 min.", "r²SCAN relaxation in a fixed cell, 5 runs (cell with vacuum): from 77 s (46 atoms, 30 k-points, 7 steps) to 7.3 min (138 atoms, 9 k-points, 9 steps) on 16 vCPUs (AMD EPYC), summing to 23 min.", "r²SCAN single point, 8 runs: from 69 s (46 atoms, 448 k-points) to 5.6 min (138 atoms, 25 k-points, cell with vacuum) on 16 vCPUs (AMD EPYC), summing to 23 min.", "Together these used 17 vCPU-hours.", "These runs were for 5 cuts of its faces together."]}}